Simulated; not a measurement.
{"formula": "Ba2Sr5Zn", "space_group": "Pbam", "property": "orbital make-up of the electronic states", "method": {"name": "r²SCAN, with Löwdin's projections of the states", "program": "our DFT code", "known_error": "In our tests on 61 crystals, our DFT code and VASP agreed within 0.05 eV on a centre and 1 point on a share nine times in ten, but another choice of orbitals often changes a share by 10 to 60% of itself, and typically moves a centre by 0.1 eV, or by 0.3 for an early metal's d and 0.7 for a metal's p."}, "notes": ["Our DFT code projects the states on free atoms' orbitals, made orthogonal by Löwdin's method, and our own script averages over energy, so counts and shares are approximate.", "A shell's centre is the mean energy of the middle 80% of its filled states, over all its element's atoms, and its marks are the means around their 10% and 90% points. Its count includes its share of the bonds, so a formally empty shell has one too.", "In our tests against measurement (in arXiv:1505.05245 and arXiv:2007.11150), r²SCAN put the d states of Zn and Cd 1.6 to 3.2 eV too high.", "Energies are from the Fermi level, and states are counted down to −17 eV. A shell may have gaps between its marks, so its centre is a mean and needn't be a level. Weight in a distant band can pull a mark far out, and the centre too.", "Densities of states are of both spins, and are converged to about 5%, except beside narrow peaks and in dips. Those at the Fermi level are averaged over about 0.1 eV, so beside a steep edge they take in its tail.", "The rest of the states lies in shells that aren't named, such as most elements' outer s, or in no orbital, as between the atoms. Most metals' empty p shells aren't projected on, so their neighbours' counts and shares take in part of that weight.", "The empty d shells of Ba and Sr are projected on for the shares, and not for the counts.", "The d shells of Ba and Sr are wide enough to take in part of the neighbours' states, so their weight at the Fermi level can be too high.", "These states are calculated without spin–orbit coupling, which would split Ba 5p.", "The remaining notes are on the crystal's structure and ground state.", "r²SCAN can give a metal moments that are too large, or that the real one lacks, and can choose the wrong order."], "values": {"filled_shells": {"Ba 5p": {"electrons_per_atom": 6.0, "centre_eV": -14.43, "lower_mark_eV": -14.6, "upper_mark_eV": -14.3}, "Zn 3d": {"electrons_per_atom": 10.0, "centre_eV": -7.14, "lower_mark_eV": -7.2, "upper_mark_eV": -7.1}}, "states_at_the_fermi_level_per_eV_per_atom": 0.73, "mean_states_per_eV_per_atom_in_ranges_from_the_fermi_level": {"−1.5 to 0 eV": 0.85, "−0.3 to 0 eV": 0.99, "0 to 0.3 eV": 0.88, "0 to 1.5 eV": 1.33}, "shares_at_the_fermi_level_percent": {"Sr 4d": 53, "Ba 5d": 30, "the rest": 17}, "states_at_the_fermi_level_per_eV_per_atom_of_its_element": {"Ba 5d": 0.86, "Sr 4d": 0.62, "Zn 3d": 0.006}}, "structure": {"cell": {"a": 10.414, "b": 18.832, "c": 4.213}, "sites": [["Ba", "4g", 0.1907, 0.3932, 0], ["Sr", "2b", 0, 0, 0.5], ["Sr", "4g", 0.1843, 0.606, 0], ["Sr", "4h", 0.0043, 0.2194, 0.5], ["Zn", "2d", 0, 0.5, 0.5]], "relaxed_in": "r²SCAN", "starting_structure": "a calculated one from the Alexandria database"}, "ground_state": {"method": "r²SCAN", "program": "our DFT code", "energy_above_hull_meV_per_atom": 25, "magnetic_order": "ferromagnetic"}, "notes_on_the_results": {"notes": ["Within 1.5 eV of the Fermi level the density of states, per eV and atom and averaged over about 0.1 eV, is highest (1.75) at +1.35 eV. Within 1.5 eV of the Fermi level it is lowest (0.55) at the lower end of that range."]}, "run_times": {"this_property": ["Our DFT code, r²SCAN single point with density of states, 4 runs (16 atoms, 108 k-points, 448-point k-mesh for the density of states, spin-polarised): 5.8 to 26 min each on 16 vCPUs (AMD EPYC), summing to 67 min.", "Of these, the runs added for the analysis of the shells (methods run: r²SCAN) used 9.3 vCPU-hours.", "Of these, the runs added for the analysis of the Fermi level (methods run: r²SCAN) used 8.5 vCPU-hours.", "A calculation may also rest on runs that weren't added for it."]}}